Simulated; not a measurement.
{"formula": "ScMg3Rh4", "space_group": "R-3m", "property": "relaxed structure and formation energy", "method": {"name": "r²SCAN", "program": "dft", "known_error": "On alloys and other crystals with few anions or none in our tests, it missed measured formation enthalpies by 0.05 eV per atom and volumes by 1.5% on average. Its competing phases and elements may have used one too. Put on one zero, their energies agreed within 0.13 meV per atom in nine of ten, but about one magnetic run in fifty ended in another state."}, "notes": ["A learned potential took the relaxation's first steps, and DFT finished it. No distortion of lower symmetry was looked for, except any that an order of spins or orbitals brings, so the crystal may be unstable against one.", "The hull is built from a list of measured and predicted phases of these elements, in the same method. Most of those were relaxed by a learned potential and then loosely by DFT, which in a few left the potential's cell as it was.", "In our tests the cohesive energies of 22 transition metals missed by 0.4 eV per atom on average, and a compound carries its elements' errors in proportion.", "The states at the Fermi level are averaged over about 0.1 eV.", "A label such as Mg1 counts that element's sites, in the structure's order.", "The formation energy is relative to hcp Sc (ferromagnetic in r²SCAN, unlike the real metal; the moments lower it by about 40 meV per atom), hcp Mg and fcc Rh.", "Our list of phases has no other structure of this formula, so none was compared."], "values": {"formation_energy_eV_per_atom": -0.669, "energy_above_hull_meV_per_atom": 0, "cohesive_energy_eV_per_atom": 4.53, "band_gap_eV": 0.0, "states_at_fermi_level_per_eV_per_atom": 0.43, "unenhanced_sommerfeld_coefficient_mJ_per_K2_per_mol_of_atoms": 1.02, "density_g_per_cm3": 7.25, "volume_Å3_per_atom": 15.16, "magnetic_order": "none", "dimensions_of_bonding": 3, "is_polar": false, "nearest_neighbours_Å": {"Mg–Rh": 2.66, "Sc–Rh": 2.69}, "neighbours": {"Sc": "8 Rh (2 at 2.69 and 6 at 2.70 Å) and 6 Mg at 3.14 Å", "Mg1": "8 Rh (2 at 2.69 and 6 at 2.70 Å) and 6 Mg at 3.09 Å", "Mg2": "8 Rh at 2.66 to 2.74 Å, 3 Mg at 3.09 Å and 3 Sc at 3.14 Å", "Rh1": "7 Mg (1 at 2.66, 3 at 2.68 and 3 at 2.70 Å), 1 Sc at 2.69 Å and 6 Rh (3 at 3.11 and 3 at 3.13 Å)", "Rh2": "5 Mg (1 at 2.69, 3 at 2.71 and 1 at 2.74 Å), 3 Sc at 2.70 Å and 6 Rh (3 at 3.11 and 3 at 3.12 Å)"}, "lowest_mixture_of_other_formulas": [{"formula": "ScMg2Rh3", "space_group": "P-3m1", "share_of_atoms": 0.5, "formation_energy_eV_per_atom": -0.731, "structure_is_from": "Alexandria"}, {"formula": "ScMg5Rh6", "space_group": "Cmmm", "share_of_atoms": 0.5, "formation_energy_eV_per_atom": -0.604, "structure_is_from": "Alexandria"}], "energy_above_that_mixture_meV_per_atom": -1}, "structure": {"cell": {"a": 4.412, "c": 21.581}, "sites": [["Sc", "3a", 0, 0, 0], ["Mg", "3b", 0, 0, 0.5], ["Mg", "6c", 0, 0, 0.248], ["Rh", "6c", 0, 0, 0.1247], ["Rh", "6c", 0, 0, 0.3752]], "relaxed_in": "r²SCAN", "before_relaxation": {"source": "a calculated one from the Alexandria database", "space_group": "R-3m", "cell": {"a": 4.449, "c": 21.754}, "sites": [["Sc", "3a", 0, 0, 0], ["Mg", "3b", 0, 0, 0.5], ["Mg", "6c", 0, 0, 0.2482], ["Rh", "6c", 0, 0, 0.1245], ["Rh", "6c", 0, 0, 0.3751]]}}, "notes_on_the_results": {"notes": ["The relaxed crystal is itself among the listed phases, one from Alexandria.", "No lower state came from starting with parallel spins."]}, "run_times": {"relaxation_and_ground_state": ["The learned potential PET-MAD, first guess at the structure, which DFT may not use (8 atoms): 10 s on 4 vCPUs (Intel Xeon).", "r²SCAN single point, 5 runs (8 atoms): from 6 s (256 k-points, light settings) to 14 s (864 k-points) on 4 vCPUs (AMD EPYC), summing to 56 s.", "r²SCAN relaxation (8 atoms, 338 k-points, 5 steps): 12 s on 4 vCPUs (AMD EPYC).", "r²SCAN single point with band energies (8 atoms, 392 k-points, bands at 180 k-points): 24 s on 4 vCPUs (AMD EPYC).", "Together these used 6.8 vCPU-minutes."]}}